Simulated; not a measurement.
{"formula": "CdSnP2", "space_group": "I-42d", "property": "point defect", "of": {"defect": "interstitial H"}, "method": {"name": "DD-RSH-CAM supercell at one k-point, with the atoms held where r²SCAN+rVV10 left them after a search in PBEsol, and corrected for its size", "program": "VASP 6.6.1, with our DFT code for the band gap and the permittivities, and pydefect 0.10.1 for the correction", "known_error": "This sort of defect wasn't checked systematically, but donors' levels deeper than 0.1 eV were 0.4 eV from measured ones on average, and anion vacancies' 0.2 eV."}, "notes": ["Charges from +1 to −1 were calculated, in a supercell of 48 atoms whose images lie 11.0 Å apart. There, at one mean-value k-point, away from Γ, VASP relaxed ten defect structures with PBEsol, and then, with r²SCAN+rVV10, the best at each charge that the defect held. A relaxation stops, often at its first step in the second functional, once it is predicted to gain under 4 meV more in the first or 8 meV in the second, and that gain is counted. One that runs out of steps may have up to 50 meV left. The size correction (after Kumagai and Oba) uses a static permittivity of 13.2 to 13.4 by axis.", "VASP then ran DD-RSH-CAM on three of the defect's structures and on the perfect cell, with the atoms held. Those are the states that were stable in r²SCAN or might become so, and the hybrid hasn't tested any other charge. The valence-band top is the perfect cell's highest level, moved by r²SCAN's step from its k-point to the true top, and the gap of 1.2 eV is DD-RSH-CAM's by our DFT code. These values leave out spin–orbit coupling, which hardly changes the ground state's gap. DD-RSH-CAM's share of exact exchange falls from 100% at short range to 10% at long range, which is the inverse of the crystal's electronic permittivity, and is half way between at 0.4 Å.", "Only its likeliest places were calculated, so a lower one may have been missed. Only the nearest neighbours are listed, so longer bonds may be left out.", "A shallow level's depth isn't the hybrid's own, since the model takes its mass and permittivity from the study in r²SCAN."], "caution": "The crystal's structure or ground state is in some doubt; see the notes after the results.", "structure": {"cell": {"a": 5.91, "c": 11.553}, "sites": [["Cd", "4a", 0, 0, 0], ["Sn", "4b", 0, 0, 0.5], ["P", "8d", 0.2571, 0.25, 0.125]], "relaxed_in": "r²SCAN+rVV10", "starting_structure": "a calculated one from the Materials Project"}, "values": {"host_band_gap_eV": 1.23, "stable_charges": [1, 0], "transition_levels": [{"charges": "+1/0", "above_valence_band_eV": 1.23, "below_conduction_band_eV": 0.0, "kind": "shallow donor"}]}, "ground_state": {"method": "r²SCAN+rVV10", "program": "our DFT code", "energy_above_hull_meV_per_atom": 0, "magnetic_order": "none"}, "notes_on_the_results": {"notes": ["As the Fermi level rises through the gap, the defect's charge goes from +1 to 0. (+1/0) is shallow: no deeper state of its electron was found, and a hydrogen-like model with a calculated band mass of 0.097 free-electron masses binds it by under 0.01 eV. No negative state was found to be stable in the gap (though the crossing (+1/−1) lies only 0.05 eV inside the conduction band).", "Counting from the valence-band top, the study from r²SCAN+rVV10's energies, in HSE06's gap of 1.2 eV, has (+1/−1) at 1.14 eV. That puts (+1/−1) 0.06 eV below HSE06's conduction-band bottom.", "At a charge of +1, it has 1 P at 1.42 Å.", "The remaining notes are on the crystal's structure and ground state.", "At its size, the gap in r²SCAN+rVV10 is typically 20 to 40% too narrow, by our tests, and can be under half the real one."]}, "run_times": {"this_property": ["Our DFT code, r²SCAN DFPT permittivity and Born charges with their ground state (8 atoms, 147 k-points, 147-point k-mesh for the density and further k-points of its own for the field's response): 35 s on 16 vCPUs (AMD EPYC).", "Our DFT code, RPA@r²SCAN dielectric matrix at one q-point with its ground state (8 atoms, 4 k-points, 842 empty bands, 150 eV screening cutoff): 15 s on 16 vCPUs (AMD EPYC).", "Our DFT code, DD-RSH-CAM single point (8 atoms, 75 k-points): 38 s on 16 vCPUs (AMD EPYC).", "Our DFT code, r²SCAN single point, 2 runs (8 atoms): 8 s (75 k-points) and 13 s (200 k-points) on 4 vCPUs (AMD EPYC).", "Our DFT code, r²SCAN single point with band energies, 3 runs (8 atoms): from 8 s (5×5×5 k-mesh, bands at 4 k-points) to 20 s (147 k-points, bands at 70 k-points) on 4 vCPUs (AMD EPYC), summing to 37 s.", "Our DFT code, HSE06 single point (8 atoms, 75 k-points): 27 s on 16 vCPUs (AMD EPYC).", "Our DFT code, r²SCAN DFPT Γ-point phonons, permittivity and Born charges with their ground state (8 atoms, 147 k-points, 147-point k-mesh for the density and further k-points of its own for the field's response): 46 s on 16 vCPUs (AMD EPYC).", "pydefect, finite-size charge corrections, 14 runs: 2 to 3 s each on 4 vCPUs (AMD EPYC), summing to 33 s.", "Its runs, timed or not, include those on the perfect crystal, and the semilocal search for the defect's structures."]}}